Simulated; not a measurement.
{"material": "P6₃/mmc BN(0001) on Fm-3m Ir(111)", "what": "A dielectric film's permittivity, and the inverse capacitance of its ideal interface, calculated in r²SCAN+rVV10", "check_against_measurements": "The interface capacitance from this method failed its check against measurements, so it is only an ideal, abrupt interface's and shouldn't be taken for a real device's. On six measured capacitors it did worse than guessing, being about 60 m²/F too low for two of amorphous Al₂O₃, for which sapphire stood in, and from 7 too low to 9 too high for the others. The permittivities were far better than guessing, but also missed the bars that were set beforehand: the static one through a few crystals with soft modes, and the electronic one narrowly.", "cell": {"method": "Both lattices are from r²SCAN+rVV10 in VASP, and the electrode is strained to fit the film. This is the pair's smallest fit, whose faces needn't be those that would grow. The learned potential PET-MAD, with D3's dispersion, relaxed 32 placings and chose the endings and how the two lie. r²SCAN+rVV10 in our DFT code then relaxed the stack to 0.01 eV/Å, within any symmetry that it nearly had, and with the electrode's last 3 Å held where that potential left it. The DFT runs have no spin. It wasn't searched for unstable modes, and nothing tests whether the two would react.", "film": {"bulk_lattice_lengths_A": [2.502, 2.502, 6.471], "atoms": 144, "thickness_between_outer_atoms_A": 23.0, "plane_at_the_interface_before_relaxing": "9 B and 9 N"}, "electrode": {"bulk_lattice_lengths_A": [3.833, 3.833, 3.833], "atoms": 35, "thickness_between_outer_atoms_A": 8.5, "plane_at_the_interface_before_relaxing": "7 Ir", "strain_in_the_plane": "+4.7% and +4.7%"}, "shortest_distance_across": "3.25 Å, from the electrode's Ir to the film's N"}, "definitions": "The permittivity is along the film's normal. For a film of thickness t, 1/C per area is t/(ε ε₀) plus this one interface's inverse capacitance, and a capacitor's other interface adds its own. t counts from where the film would begin if all its atoms had the density of its middle, and each Å by which that plane is moved into the film adds 11.29/ε m²/F. A negative value only means that the film acts thinner than t. The added oxide thickness is the same quantity in Å of SiO₂. The electrode's imperfect screening is included. A small part of that, the Fermi level's rise within its bands, was worked out from its levels outside the program. Here t counts from 1.67 Å above the electrode's highest atom. Our DFT code's own output counts t from the input's dielectric_boundary, midway between the two sides, and lacks that small part, so it prints another value.", "with_relaxed_ions": {"method": "r²SCAN+rVV10, on 4×4 k-points with 0.15 eV of Gaussian smearing. A charged sheet over the film draws in 3×10¹² electrons per cm², and the values come from a straight line through the potential's change in the film. The ions relax in its field, at 0 K, with the film free along its normal and in shear but clamped in its plane. Constant forces cancel those that the first relaxation left.", "program": "Our DFT code (PAW, 500 eV)", "known_error": "The permittivity was a median of 4% from measurements at room temperature, on 39 crystals, but four of the five measured above 30 came out 18 to 110% too high. The inverse capacitance failed its check, and in trials on about 40 stacks a thicker film, a tighter relaxation or an electrode's finer k-mesh moved it by up to 0.8 m²/F, but for one that then fell into another structure.", "errors_from_the_lines_bend_and_any_leak_alone": {"permittivity": 0.004, "inverse_capacitance_m2_per_F": 0.05}, "static_permittivity": 3.25, "inverse_interface_capacitance_m2_per_F": -1.7, "added_oxide_thickness_A": -0.6}, "with_frozen_ions": {"method": "r²SCAN+rVV10, on 4×4 k-points with 0.15 eV of Gaussian smearing. A charged sheet over the film draws in 3×10¹² electrons per cm², and the values come from a straight line through the potential's change in the film. The ions are frozen.", "program": "Our DFT code (PAW, 500 eV)", "known_error": "The permittivity was 5% too high on average, against 36 measured crystals. This inverse capacitance wasn't compared with measurements. A k-mesh twice as fine moved it by up to 0.3 m²/F on ten electrodes. VASP repeated it within 0.5 on five of the six stacks that had a value in both codes.", "errors_from_the_lines_bend_and_any_leak_alone": {"permittivity": 0.002, "inverse_capacitance_m2_per_F": 0.04}, "electronic_permittivity": 2.73, "inverse_interface_capacitance_m2_per_F": -0.2, "added_oxide_thickness_A": -0.1}, "bulk_crystal": {"method": "The dielectric response of the film's bulk crystal in r²SCAN+rVV10, along the film's normal, at 0 K and in a fixed cell", "program": "our DFT code", "known_error": "Against measurements, the electronic value was 5% too high on average (41 crystals). The static one was a median of 5% off (43), but up to 60% too high where a mode is soft, and over three times too high in rutile.", "pressure_at_this_lattice_GPa": -0.4, "static_permittivity": 3.34, "electronic_permittivity": 2.77}, "structure": {"about": "As relaxed above. The first 144 atoms are the film's.", "cell_in_the_plane_A": [[7.507, 0.0], [-3.753, 6.501]], "symbols": "B N B N B N B N B N B N B N B N B N B N B N B N B N B N B N B N B N B N B N B N B N B N B N B N B N B N B N B N B N B N B N B N B N B N B N B N B N B N B N B N B N B N B N B N B N B N B N B N B N B N B N B N B N B N B N B N B N B N B N B N B N B N B N B N B N B N B N B N B N B N B N B N Ir Ir Ir Ir Ir Ir Ir Ir Ir Ir Ir Ir Ir Ir Ir Ir Ir Ir Ir Ir Ir Ir Ir Ir Ir Ir Ir Ir Ir Ir Ir Ir Ir Ir Ir", "positions_A": "0.01 1.45 40.74; 1.26 0.73 40.74; 1.26 0.73 37.45; 0.01 1.45 37.45; 0.01 1.45 34.18; 1.26 0.73 34.18; 1.26 0.73 30.91; 0.01 1.45 30.91; 0.01 1.45 27.64; 1.26 0.73 27.64; 1.26 0.73 24.37; 0.01 1.45 24.37; 0.01 1.45 21.11; 1.26 0.73 21.10; 1.26 0.73 17.81; 0.01 1.45 17.84; -1.24 3.62 40.74; 0.01 2.90 40.74; 0.01 2.90 37.45; -1.24 3.62 37.45; -1.24 3.62 34.18; 0.01 2.90 34.18; 0.01 2.90 30.91; -1.24 3.62 30.91; -1.24 3.62 27.64; 0.01 2.90 27.64; 0.01 2.90 24.37; -1.24 3.62 24.37; -1.24 3.62 21.11; 0.01 2.90 21.11; 0.01 2.90 17.85; -1.24 3.62 17.84; -2.49 5.79 40.74; -1.24 5.06 40.74; -1.24 5.06 37.45; -2.49 5.79 37.45; -2.49 5.79 34.18; -1.24 5.06 34.18; -1.24 5.06 30.91; -2.49 5.79 30.91; -2.49 5.79 27.64; -1.24 5.06 27.64; -1.24 5.06 24.37; -2.49 5.79 24.37; -2.49 5.79 21.11; -1.24 5.06 21.10; -1.24 5.06 17.81; -2.49 5.79 17.78; 2.51 1.45 40.74; 3.76 0.73 40.74; 3.76 0.73 37.45; 2.51 1.45 37.45; 2.51 1.45 34.18; 3.76 0.73 34.18; 3.76 0.73 30.91; 2.51 1.45 30.91; 2.51 1.45 27.64; 3.76 0.73 27.64; 3.76 0.73 24.37; 2.51 1.45 24.37; 2.51 1.45 21.11; 3.76 0.73 21.11; 3.76 0.73 17.84; 2.51 1.45 17.84; 1.26 3.62 40.74; 2.51 2.90 40.74; 2.51 2.90 37.45; 1.26 3.62 37.45; 1.26 3.62 34.18; 2.51 2.90 34.18; 2.51 2.90 30.91; 1.26 3.62 30.91; 1.26 3.62 27.64; 2.51 2.90 27.64; 2.51 2.90 24.37; 1.26 3.62 24.37; 1.26 3.62 21.11; 2.51 2.90 21.11; 2.51 2.90 17.85; 1.26 3.62 17.87; 0.01 5.79 40.74; 1.26 5.06 40.74; 1.26 5.06 37.45; 0.01 5.79 37.45; 0.01 5.79 34.18; 1.26 5.06 34.18; 1.26 5.06 30.91; 0.01 5.79 30.91; 0.01 5.79 27.64; 1.26 5.06 27.64; 1.26 5.06 24.37; 0.01 5.79 24.37; 0.01 5.79 21.11; 1.26 5.06 21.11; 1.26 5.06 17.85; 0.01 5.79 17.84; 5.01 1.45 40.74; 6.26 0.73 40.74; 6.26 0.73 37.45; 5.01 1.45 37.45; 5.01 1.45 34.18; 6.26 0.73 34.18; 6.26 0.73 30.91; 5.01 1.45 30.91; 5.01 1.45 27.64; 6.26 0.73 27.64; 6.26 0.73 24.37; 5.01 1.45 24.37; 5.01 1.45 21.11; 6.26 0.73 21.11; 6.26 0.73 17.84; 5.01 1.45 17.87; 3.76 3.62 40.74; 5.01 2.90 40.74; 5.01 2.90 37.45; 3.76 3.62 37.45; 3.76 3.62 34.18; 5.01 2.90 34.18; 5.01 2.90 30.91; 3.76 3.62 30.91; 3.76 3.62 27.64; 5.01 2.90 27.64; 5.01 2.90 24.37; 3.76 3.62 24.37; 3.76 3.62 21.11; 5.01 2.90 21.11; 5.01 2.90 17.84; 3.76 3.62 17.84; 2.51 5.79 40.74; 3.76 5.06 40.74; 3.76 5.06 37.45; 2.51 5.79 37.45; 2.51 5.79 34.18; 3.76 5.06 34.18; 3.76 5.06 30.91; 2.51 5.79 30.91; 2.51 5.79 27.64; 3.76 5.06 27.64; 3.76 5.06 24.37; 2.51 5.79 24.37; 2.51 5.79 21.11; 3.76 5.06 21.10; 3.76 5.06 17.81; 2.51 5.78 17.84; -1.96 4.24 6.00; -2.49 5.79 8.09; 3.94 4.55 10.26; -1.96 4.24 12.42; -2.49 5.79 14.53; 2.87 3.31 6.00; 2.33 4.86 8.09; 1.26 3.62 10.26; 2.86 3.31 12.42; 2.33 4.87 14.52; 5.01 1.45 6.00; 4.48 3.00 8.09; 3.41 1.76 10.26; 5.01 1.45 12.42; 4.47 3.00 14.52; 0.19 2.38 6.00; -0.35 3.93 8.09; -1.42 2.69 10.26; 0.19 2.38 12.42; -0.36 3.92 14.52; 2.33 0.52 6.00; 1.80 2.07 8.09; 0.72 0.83 10.26; 2.33 0.52 12.42; 1.80 2.07 14.52; 0.72 5.17 6.00; 3.94 0.21 8.09; -0.88 5.48 10.26; 0.72 5.16 12.42; 3.94 0.21 14.52; 3.40 6.10 6.00; 6.62 1.14 8.09; 1.79 6.41 10.26; 3.41 6.10 12.42; 6.63 1.15 14.52"}, "run_times": ["structure search with the learned potential PET-MAD and D3 (179 atoms): 884 s on 16 vCPUs (AMD EPYC).", "r²SCAN+rVV10 relaxation of the stack in our DFT code (179 atoms): 256 s on 16 vCPUs (AMD EPYC).", "r²SCAN+rVV10 gating of the stack with frozen ions in our DFT code (179 atoms): 270 s on 16 vCPUs (AMD EPYC).", "r²SCAN+rVV10 gating of the stack with relaxed ions in our DFT code (179 atoms): 789 s on 32 vCPUs (AMD EPYC).", "r²SCAN+rVV10 dielectric response of the bulk crystal in our DFT code (4 atoms): 15 s on 16 vCPUs (AMD EPYC)."]}